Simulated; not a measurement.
{"material": "amorphous SiO₂/largely crystalline HfO₂ with an oxide layer of 75% Zr and 25% Gd", "family": "dipole layers between amorphous silica and largely crystalline hafnia", "design": {"dopant": "Gd", "codopant": "Zr", "share": 75}, "added_cations_1e14_per_cm2": {"Gd": 1.81, "Zr": 5.44}, "method": "Learned potentials made this structure. NEP89 quenched the two films, and PET-MAD relaxed them, and then, with every mass set to 25 u, melted the middle of the stack at 5000 K, held it at 3200 K for 4.5 ps, cooled it to 1400 K in 9 ps and then to 100 K, and relaxed it. r²SCAN in VASP at 420 eV (PAW, Γ point, dipole correction) then relaxed it for up to 12 steps, towards 0.12 eV/Å. Atoms tagged 0 stayed where the potentials put them, and those tagged 2 moved as one body. A threshold shift is the vacuum step of a blank, which is the same stack with a layer of HfO₂, less this stack's. The learned potential is poor for open 4f shells, so it melted Y in place of Gd, and only the DFT relaxation tells the two apart. There Gd is trivalent, with its 4f electrons held in the core, so their levels are left out of the gap. Our DFT code has no PAW file of Eu, Gd or Yb with 4f in the core, so VASP calculated these cells. The undoped ones are our DFT code's.", "check_against_measurements": "This method missed its check: for six elements, differences between mean shifts were 0.32 V off, where 0.25 was allowed and predicting no change gives 0.44. That supports a large change's direction, and not its size. The other quantities are unchecked. Measured with Gd alone, in other stacks: about −0.35 V from a cap of unknown dose, though +0.11 V without the gate's silicon overlayer (Caraveo-Frescas et al., Applied Physics Letters, 2012). No measured shift was compared for Zr.", "limits": "There is no silicon channel, gate metal or fixed charge, and the layer was put at the interface by hand. The potentials have no explicit long-range electrostatics. PET-MAD's energies favour large dipoles more than r²SCAN's do, so it probably exaggerates differences between layers. The slab's free faces can set its gap. The melt's height is fixed by an assumed volume for each oxide, which the added thickness mostly repeats.", "note": "This is one small glass. Its step scatters from glass to glass by 0.6 to 1.2 V, depending on the layer, so only the mean of many is a prediction. A state's shares are of its weight inside VASP's PAW spheres, and another division would give other shares.", "zero_of_the_shifts": "The blank only adds HfO₂ to HfO₂, which should shift nothing, yet its vacuum step lies 0.26 ± 0.05 V from that of the stack with no layer, for an unknown cause. So the zero of these shifts is unsure by about that much, and those from the blank were mostly more negative than the measured ones. This layer's mean shift is negative from the blank and positive from the stack with no layer, so the calculation doesn't show which way it moves a threshold.", "threshold_shift_of_all_cells_V": {"mean": -0.094, "standard_error": 0.072, "cells": 128, "mean_from_the_stack_with_no_layer": 0.171}, "r2SCAN": {"vacuum_step_hafnia_less_silica_eV": -0.994, "slab_gap_eV": 3.949, "highest_filled_state_shares": {"O": 0.91, "Si": 0.0, "Hf": 0.08, "Zr": 0.0, "Gd": 0.02}, "lowest_empty_state_shares": {"O": 0.14, "Si": 0.01, "Hf": 0.33, "Zr": 0.51, "Gd": 0.02}, "threshold_shift_V": -0.86, "largest_force_left_eV_per_angstrom": 1.586, "dopants": {"Gd": {"effective_coordination_number": 6.34, "oxygen_bond_angstrom": 2.343, "share_of_its_oxygens_on_Si": 0.0, "share_of_its_oxygens_on_Hf": 0.82}, "Zr": {"effective_coordination_number": 5.01, "oxygen_bond_angstrom": 2.061, "share_of_its_oxygens_on_Si": 0.26, "share_of_its_oxygens_on_Hf": 0.7}}, "Si_O_Si_bridges": 43, "oxygens_on_one_Si": 10, "O_O_bonds": 0}, "structure_from_the_learned_potentials": {"cell_angstrom": [10.5, 10.5, 29.0], "elements": "O O O O O O O O O O Si O O Si O Si O Si Si Si O O Si O Si Si O O O O O O O O O Si Si Si Si O O O O Si Si Si Si O O O O O O Si O Si Si Si O Si Si O O O Si O O O O O O O Hf O O Hf O O O Hf Hf O Hf O Hf Hf Hf Hf O Hf O O Hf O O O Hf Hf Hf O O O O O O O O O O O O Hf Hf O Hf Hf O O O Hf O O Hf O O O O O Hf O O O O O O Hf O O Hf O O O O Hf O O O O Zr O Zr Gd Zr Zr O Zr O O O O O O O O O Zr Gd", "tags": "00000010100110011001011100111000000101111111001101010010101110101011111111121122221111221121212211222221111222121122121111112121212212212211222211111111111111111111111", "positions_angstrom": [[5.554, 1.892, 6.138], [6.562, 4.452, 5.63], [10.26, 9.547, 7.576], [0.335, 1.472, 8.694], [4.855, 10.169, 7.503], [3.696, 0.195, 5.162], [9.868, 4.767, 12.24], [0.95, 10.071, 5.249], [3.261, 5.698, 18.69], [6.982, 8.707, 7.604], [5.445, 3.518, 6.432], [3.314, 7.499, 13.535], [5.834, 2.219, 10.206], [2.313, 3.588, 6.066], [0.058, 5.784, 7.841], [3.565, 7.0, 9.482], [2.209, 4.901, 12.344], [0.138, 5.9, 6.227], [1.889, 1.726, 8.298], [4.326, 7.556, 12.297], [4.656, 7.613, 8.408], [2.036, 7.016, 8.936], [3.068, 7.077, 19.507], [7.894, 3.686, 9.57], [2.177, 0.62, 5.622], [10.296, 10.442, 8.904], [6.753, 4.087, 11.913], [0.908, 1.86, 12.124], [8.263, 1.944, 11.429], [8.821, 9.131, 5.545], [3.919, 3.954, 5.974], [5.776, 3.847, 8.022], [0.394, 7.495, 5.877], [2.238, 0.575, 7.23], [6.264, 9.827, 5.362], [5.592, 9.994, 11.409], [7.304, 8.705, 5.99], [4.239, 1.919, 10.49], [0.804, 5.966, 9.25], [1.86, 9.95, 12.72], [8.833, 10.488, 9.68], [6.384, 5.761, 9.944], [3.622, 7.836, 10.872], [2.752, 4.557, 10.878], [7.601, 5.665, 6.072], [6.919, 4.729, 8.826], [8.507, 0.348, 11.256], [5.068, 8.986, 12.575], [7.612, 5.646, 7.695], [3.801, 5.482, 10.02], [9.173, 5.46, 5.626], [9.713, 10.369, 12.243], [2.057, 3.175, 7.614], [10.387, 9.056, 6.033], [0.81, 10.134, 10.227], [5.102, 0.3, 6.018], [6.639, 5.674, 11.545], [5.566, 8.991, 8.368], [1.428, 4.59, 9.887], [0.801, 0.24, 11.798], [7.17, 2.942, 10.825], [7.103, 7.134, 5.535], [5.394, 6.348, 12.322], [1.957, 2.213, 5.2], [9.617, 6.296, 11.791], [1.336, 4.87, 5.716], [5.712, 9.455, 9.897], [7.988, 6.51, 11.856], [3.602, 3.209, 11.172], [10.217, 6.559, 10.3], [3.133, 1.544, 9.363], [7.128, 10.232, 11.83], [3.09, 2.0, 16.643], [1.314, 2.508, 20.209], [8.125, 7.015, 20.213], [1.271, 7.197, 22.306], [6.265, 6.008, 18.522], [8.06, 0.798, 15.545], [8.271, 5.831, 23.781], [10.021, 4.532, 23.41], [4.774, 1.948, 22.309], [4.774, 5.828, 23.778], [9.96, 6.173, 19.537], [8.368, 1.75, 20.177], [4.851, 4.636, 17.463], [6.48, 8.116, 19.419], [6.519, 9.781, 23.408], [6.524, 4.535, 23.408], [2.502, 8.543, 15.68], [6.481, 0.904, 19.567], [6.52, 8.308, 22.016], [4.099, 5.824, 16.08], [1.27, 1.946, 22.31], [10.178, 8.261, 18.751], [1.27, 8.637, 23.831], [8.269, 0.579, 23.785], [2.589, 6.498, 15.166], [9.956, 2.858, 19.236], [10.019, 9.782, 23.409], [3.022, 3.058, 22.024], [10.022, 3.058, 22.022], [8.268, 8.638, 23.828], [4.775, 3.388, 23.835], [9.121, 5.907, 17.72], [10.146, 0.839, 18.324], [1.309, 2.91, 16.728], [4.566, 7.291, 20.221], [4.768, 0.579, 23.78], [10.021, 8.308, 22.019], [3.021, 8.309, 22.018], [1.184, 6.633, 16.77], [8.271, 7.196, 22.303], [2.83, 4.016, 19.912], [0.609, 4.598, 18.801], [4.77, 7.196, 22.304], [3.022, 4.532, 23.411], [5.215, 9.69, 19.585], [1.272, 5.827, 23.779], [6.743, 8.316, 17.436], [6.698, 4.663, 19.965], [8.749, 4.397, 19.93], [4.967, 10.249, 15.134], [9.89, 10.066, 19.8], [1.521, 6.877, 20.181], [8.272, 3.389, 23.835], [7.798, 9.678, 19.709], [10.018, 5.779, 21.823], [6.432, 0.71, 17.584], [8.271, 1.946, 22.31], [4.76, 4.282, 20.336], [1.271, 3.386, 23.838], [3.014, 0.53, 21.824], [2.907, 0.522, 17.902], [3.021, 5.781, 21.824], [10.017, 0.53, 21.825], [3.265, 10.412, 19.715], [4.771, 8.636, 23.832], [6.518, 0.53, 21.824], [6.678, 9.922, 16.031], [4.633, 1.544, 20.214], [1.268, 0.578, 23.783], [6.523, 5.78, 21.821], [6.524, 3.059, 22.021], [3.02, 9.784, 23.409], [9.297, 6.314, 15.303], [10.216, 7.402, 12.81], [6.685, 4.866, 16.223], [2.903, 8.418, 18.6], [9.472, 8.096, 14.507], [2.21, 0.869, 15.152], [1.178, 8.519, 17.354], [10.271, 1.292, 16.031], [3.153, 9.826, 14.292], [0.085, 4.6, 16.444], [9.248, 3.106, 17.291], [0.681, 3.663, 13.146], [1.339, 9.96, 20.08], [10.061, 3.175, 14.782], [4.455, 0.658, 11.516], [1.388, 4.935, 14.807], [7.582, 8.28, 15.051], [6.457, 3.21, 18.579], [10.406, 9.318, 15.868], [3.453, 3.282, 18.235], [4.835, 2.953, 16.19], [7.61, 6.531, 16.592], [7.115, 2.65, 16.536]]}, "structure_after_r2SCAN": {"cell_angstrom": [10.5, 10.5, 29.0], "elements": "O O O O O O O O O O Si O O Si O Si O Si Si Si O O Si O Si Si O O O O O O O O O Si Si Si Si O O O O Si Si Si Si O O O O O O Si O Si Si Si O Si Si O O O Si O O O O O O O Hf O O Hf O O O Hf Hf O Hf O Hf Hf Hf Hf O Hf O O Hf O O O Hf Hf Hf O O O O O O O O O O O O Hf Hf O Hf Hf O O O Hf O O Hf O O O O O Hf O O O O O O Hf O O Hf O O O O Hf O O O O Zr O Zr Gd Zr Zr O Zr O O O O O O O O O Zr Gd", "tags": "00000010100110011001011100111000000101111111001101010010101110101011111111121122221111221121212211222221111222121122121111112121212212212211222211111111111111111111111", "positions_angstrom": [[5.554, 1.892, 6.138], [6.562, 4.452, 5.63], [10.26, 9.547, 7.576], [0.335, 1.472, 8.694], [4.855, 10.169, 7.503], [3.696, 0.195, 5.162], [9.704, 4.41, 11.761], [0.95, 10.071, 5.249], [2.441, 4.983, 18.227], [6.982, 8.707, 7.604], [5.445, 3.518, 6.432], [3.234, 7.298, 13.417], [5.768, 2.276, 10.317], [2.313, 3.588, 6.066], [0.058, 5.784, 7.841], [3.608, 6.951, 9.491], [2.063, 4.964, 12.435], [0.138, 5.9, 6.227], [1.889, 1.726, 8.298], [4.358, 7.485, 12.294], [4.656, 7.613, 8.408], [2.099, 6.959, 8.895], [2.249, 6.37, 19.018], [7.865, 3.648, 9.559], [2.177, 0.62, 5.622], [10.296, 10.442, 8.904], [6.824, 4.062, 11.951], [0.946, 1.527, 11.918], [8.3, 1.908, 11.414], [8.821, 9.131, 5.545], [3.919, 3.954, 5.974], [5.776, 3.847, 8.022], [0.394, 7.495, 5.877], [2.238, 0.575, 7.23], [6.264, 9.827, 5.362], [5.556, 9.946, 11.414], [7.304, 8.705, 5.99], [4.173, 1.921, 10.584], [0.85, 5.952, 9.23], [1.799, 9.502, 12.389], [8.819, 10.512, 9.636], [6.456, 5.76, 9.976], [3.702, 7.818, 10.848], [2.702, 4.574, 11.001], [7.601, 5.665, 6.072], [6.919, 4.729, 8.826], [8.482, 0.301, 11.214], [5.181, 8.858, 12.56], [7.612, 5.646, 7.695], [3.803, 5.44, 10.116], [9.173, 5.46, 5.626], [9.677, 10.179, 12.133], [2.057, 3.175, 7.614], [10.387, 9.056, 6.033], [0.794, 9.928, 10.076], [5.102, 0.3, 6.018], [6.685, 5.635, 11.58], [5.566, 8.991, 8.368], [1.444, 4.584, 9.916], [0.767, -0.059, 11.64], [7.181, 2.917, 10.844], [7.103, 7.134, 5.535], [5.437, 6.28, 12.341], [1.957, 2.213, 5.2], [9.708, 6.007, 11.693], [1.336, 4.87, 5.716], [5.709, 9.468, 9.882], [8.089, 6.457, 11.921], [3.47, 3.173, 11.308], [10.315, 6.602, 10.312], [3.125, 1.579, 9.38], [7.095, 10.248, 11.788], [2.204, 1.426, 16.253], [0.472, 1.874, 19.7], [7.24, 6.27, 19.717], [0.433, 6.468, 21.789], [5.377, 5.372, 17.989], [7.265, 0.164, 14.99], [7.433, 5.102, 23.265], [9.183, 3.803, 22.894], [3.936, 1.219, 21.792], [3.936, 5.099, 23.261], [9.077, 5.514, 19.036], [7.524, 1.046, 19.674], [3.952, 4.054, 16.843], [5.636, 7.407, 18.942], [5.681, 9.051, 22.891], [5.686, 3.806, 22.892], [1.661, 7.862, 15.274], [5.678, 0.162, 19.114], [5.682, 7.579, 21.499], [3.172, 5.316, 15.564], [0.432, 1.217, 21.793], [9.29, 7.569, 18.302], [0.432, 7.908, 23.314], [7.431, -0.15, 23.269], [1.82, 5.965, 14.382], [9.12, 2.202, 18.682], [9.181, 9.053, 22.892], [2.184, 2.328, 21.508], [9.184, 2.329, 21.506], [7.43, 7.908, 23.311], [3.937, 2.659, 23.318], [8.208, 5.288, 17.264], [9.25, 0.202, 17.854], [0.396, 2.238, 16.407], [3.745, 6.568, 19.739], [3.93, -0.15, 23.264], [9.183, 7.578, 21.502], [2.183, 7.58, 21.502], [0.277, 6.019, 16.215], [7.433, 6.467, 21.787], [2.105, 3.316, 19.477], [-0.317, 3.982, 18.239], [3.932, 6.467, 21.787], [2.184, 3.803, 22.894], [4.398, 8.99, 19.076], [0.434, 5.098, 23.262], [5.939, 7.671, 16.996], [5.856, 4.006, 19.403], [7.887, 3.69, 19.417], [4.256, 9.807, 14.979], [9.026, 9.398, 19.3], [0.7, 6.207, 19.678], [7.434, 2.66, 23.319], [6.97, 8.949, 19.271], [9.18, 5.05, 21.306], [5.836, 0.052, 17.161], [7.433, 1.216, 21.794], [3.967, 3.56, 19.976], [0.433, 2.657, 23.322], [2.176, -0.199, 21.308], [2.178, -0.163, 17.389], [2.183, 5.052, 21.308], [9.179, -0.199, 21.309], [2.47, 9.725, 19.192], [3.933, 7.907, 23.315], [5.68, -0.199, 21.308], [6.012, 9.27, 15.617], [3.815, 0.837, 19.713], [0.43, -0.152, 23.266], [5.685, 5.051, 21.304], [5.686, 2.33, 21.505], [2.182, 9.054, 22.892], [8.45, 5.49, 14.868], [10.292, 6.737, 13.037], [5.754, 4.241, 15.662], [2.173, 7.723, 18.127], [8.869, 7.33, 14.315], [1.31, 0.283, 14.794], [0.407, 7.825, 17.004], [9.462, 0.633, 15.548], [2.525, 9.276, 14.209], [-0.731, 4.02, 16.079], [8.355, 2.492, 16.765], [0.162, 3.126, 12.928], [0.507, 9.264, 19.383], [9.34, 2.527, 14.208], [4.411, 0.595, 11.52], [0.749, 4.199, 14.542], [6.928, 7.622, 14.696], [5.523, 2.672, 17.982], [9.587, 8.698, 15.601], [2.692, 2.638, 17.777], [3.873, 2.38, 15.606], [6.704, 5.872, 16.107], [6.221, 2.01, 15.979]]}, "run_times": ["melt and quench of 2 cells with the learned potential PET-MAD, 64 runs (167 atoms): 2,199 to 8,080 s each on 4 vCPUs (AMD EPYC, Intel Xeon).", "r²SCAN relaxation in VASP, 128 runs (167 atoms): 835 to 5,429 s each on 16 vCPUs (AMD EPYC, Intel Xeon).", "HSE06 single point in VASP, 4 runs (167 atoms): 1,705 to 3,071 s each on 16 vCPUs (AMD EPYC, Intel Xeon)."]}